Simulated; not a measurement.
{"formula": "La3Au2As4", "space_group": "C2/m", "property": "plasma frequency and Fermi velocity", "method": {"name": "r²SCAN+rVV10", "program": "The DFT code and BoltzTraP2 26.3.1", "known_error": "In our tests on 28 metals, its plasma frequencies missed the measured ones by 13% in the median and were mostly too high, most of all in the magnets Fe and FeSn, at 1.7 and 2.6 times the measured."}, "notes": ["BoltzTraP2 interpolated the bands from 295 irreducible k-points. The sums over the Fermi surface are at 300 K, without spin–orbit coupling. The plasma frequency is Drude's, unscreened. All electrons are taken to have one mean free path λ, which isn't calculated. Correlations that make electrons heavier are left out."], "values": {"plasma_frequency_eV": 2.21, "rms_fermi_velocity_1e5_m_per_s": 3.97, "resistivity_times_mean_free_path_1e-16_ohm_m2": 42.0, "lowest_plasma_frequency_eV": 1.63, "highest_plasma_frequency_eV": 2.66, "resistivity_times_mean_free_path_along_best_axis_1e-16_ohm_m2": 30.2, "resistivity_times_mean_free_path_along_worst_axis_1e-16_ohm_m2": 68.6}, "structure": {"cell": {"a": 14.033, "b": 4.197, "c": 8.887, "beta": 122.12}, "sites": [["La", "2a", 0, 0, 0], ["La", "4i", 0.3538, 0, 0.27], ["Au", "4i", 0.3385, 0, 0.6354], ["As", "4i", 0.0686, 0, 0.4089], ["As", "4i", 0.3239, 0, 0.9109]], "relaxed_in": "r²SCAN+rVV10", "starting_structure": "a calculated one from the Alexandria database"}, "ground_state": {"method": "r²SCAN+rVV10", "program": "dft", "energy_above_hull_meV_per_atom": 74, "magnetic_order": "none"}, "notes_on_the_results": {"notes": ["The plasma frequency is 2.66 eV along b, 2.23 at 15° from a and 1.63 at 15° from the normal to the ab plane, with a root mean square of 2.21. On their own k-mesh, these sums have 0.29 states per eV and atom at the Fermi level.", "The resistivity times λ is 30.2 × 10⁻¹⁶ Ω m² along b, 42.3 at 12° from a and 68.6 at 12° from the normal to the ab plane, with a harmonic mean of 42.0."]}, "run_times": {"this_property": ["r²SCAN+rVV10 single point with band energies, 3 runs (9 atoms, 225 k-points): from 11 s (bands at 111 k-points) to 27 s (bands at 320 k-points) on 16 vCPUs (AMD EPYC), summing to 56 s.", "BoltzTraP2, band interpolation and Boltzmann transport, 2 runs (9 atoms): 3 s (4 bands, 111 irreducible k-points) and 3 s (5 bands, 295 irreducible k-points) on 4 vCPUs (AMD EPYC).", "Together these used 15 vCPU-minutes."]}}